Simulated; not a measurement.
{"formula": "Fe2Al13", "space_group": "P-1", "property": "orbital make-up of the electronic states", "method": {"name": "r²SCAN, with Löwdin's projections of the states", "program": "our DFT code", "known_error": "In our tests on 61 crystals, our DFT code and VASP agreed within 0.05 eV on a centre and 1 point on a share nine times in ten, but another choice of orbitals often changes a share by 10 to 60% of itself, and typically moves a centre by 0.1 eV, or by 0.3 for an early metal's d and 0.7 for a metal's p."}, "notes": ["Our DFT code projects the states on free atoms' orbitals, made orthogonal by Löwdin's method, and our own script averages over energy, so counts and shares are approximate.", "A shell's centre is the mean energy of the middle 80% of its filled states, over all its element's atoms, and its marks are the means around their 10% and 90% points. Its count includes its share of the bonds, so a formally empty shell has one too.", "Energies are from the Fermi level, and states are counted down to −12 eV, or −17 for Al 3p. A shell may have gaps between its marks, so its centre is a mean and needn't be a level. Weight in a distant band can pull a mark far out, and the centre too.", "Densities of states are of both spins, and are converged to about 5%, except beside narrow peaks and in dips. Those at the Fermi level are averaged over about 0.1 eV, so beside a steep edge they take in its tail.", "The rest of the states lies in shells that aren't named, such as most elements' outer s, or in no orbital, as between the atoms. Most metals' empty p shells aren't projected on, so their neighbours' counts and shares take in part of that weight.", "The remaining notes are on the crystal's structure and ground state.", "r²SCAN puts the magnetic metals Cr, Fe and Co too low in energy beside many of their compounds, so one that has been made can seem unstable, most of all where that element is among its competing phases.", "r²SCAN can give a metal moments that are too large, or that the real one lacks, and can choose the wrong order."], "structure": {"cell": {"a": 4.748, "b": 6.188, "c": 8.288, "alpha": 72.24, "beta": 74.53, "gamma": 83.44}, "sites": [["Fe", "2i", 0.1377, 0.7765, 0.4666], ["Al", "1a", 0, 0, 0], ["Al", "2i", 0.0504, 0.4066, 0.7252], ["Al", "2i", 0.2028, 0.1816, 0.2287], ["Al", "2i", 0.2646, 0.6052, 0.9319], ["Al", "2i", 0.3078, 0.0064, 0.6497], ["Al", "2i", 0.4073, 0.3993, 0.4066], ["Al", "2i", 0.4744, 0.7989, 0.1433]], "relaxed_in": "r²SCAN", "starting_structure": "a calculated one from the Alexandria database"}, "values": {"filled_shells": {"Fe 3d": {"electrons_per_atom": 6.9, "centre_eV": -2.3, "lower_mark_eV": -4.1, "upper_mark_eV": -0.6}, "Al 3p": {"electrons_per_atom": 2.1, "centre_eV": -4.45, "lower_mark_eV": -9.0, "upper_mark_eV": -0.9}}, "states_at_the_fermi_level_per_eV_per_atom": 0.37, "mean_states_per_eV_per_atom_in_ranges_from_the_fermi_level": {"−1.5 to 0 eV": 0.48, "−0.3 to 0 eV": 0.41, "0 to 0.3 eV": 0.35, "0 to 1.5 eV": 0.43}, "shares_at_the_fermi_level_percent": {"Al 3p": 46, "Fe 3d": 32, "the rest": 22}, "states_at_the_fermi_level_per_eV_per_atom_of_its_element": {"Fe 3d": 0.88, "Al 3p": 0.2}}, "ground_state": {"method": "r²SCAN", "program": "our DFT code", "energy_above_hull_meV_per_atom": 80, "magnetic_order": "antiferromagnetic"}, "notes_on_the_results": {"notes": ["Within 1.5 eV of the Fermi level the density of states, per eV and atom and averaged over about 0.1 eV, is highest (0.53) at +0.80 eV. Within 1.5 eV of the Fermi level it is lowest (0.34) at +0.20 eV."]}, "run_times": {"this_property": ["Our DFT code, r²SCAN single point with density of states (30 atoms, 120 k-points, 792-point k-mesh for the density of states, spin-polarised): 2.9 min on 16 vCPUs (AMD EPYC)."]}}